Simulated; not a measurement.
{"formula": "CdTe", "space_group": "F-43m", "property": "a dopant's or impurity's charge states, levels and formation energy", "of": {"defect": "Nb on Cd's site"}, "series": ["Guests on Cd's site in CdTe (F-43m)", "Nb on Cd's site in different crystals"], "results": {"r²SCAN+rVV10": {"method": {"name": "r²SCAN+rVV10 supercell at one k-point, searched from several starting structures in PBEsol, corrected for its size, and set against HSE06's band edges, with the energies of the states that are stable or nearly so from a larger supercell of 128 atoms at four k-points", "program": "VASP 6.6.1 for the supercells and the alignment of the band edges, and our DFT code for the host's permittivities, gap in HSE06 and competing phases, with our own scripts for the search, the relaxations and the size correction", "known_error": "As it's run here, against 33 measured levels of 4d and 5d metals on a site (21 in Si or Ge), this method was 0.18 eV off on average, or 14% of the gap (35% at worst), and mostly too high, where guessing mid-gap is 26% off. Any that it didn't find in the gap (5) count as at its edge. That passed our mark. The tests of the method as it's run here weren't blind: the calculation, and our rules for which values count, were refined after results on those cases had been seen, though nothing was fitted to them. Formation energies were checked only for 8 interstitial 3d metals in Si, and were 0.43 eV (16%) from measured ones on average, and mostly too low.", "formation_energies": "They are VASP's, all shifted by under 0.01 eV, which is our DFT code's difference from it on single points at a charge of +1, each with its own elements. That is because VASP's PAW files here are lighter."}, "values": {"host_band_gap_in_HSE06_eV": 1.57, "stable_charges": [2, 1, 0], "further_charges_may_be_stable": true, "transition_levels": [{"charges": "+2/+1", "above_valence_band_eV": 0.17, "below_conduction_band_eV": 1.41}, {"charges": "+1/0", "above_valence_band_eV": 1.56, "below_conduction_band_eV": 0.02}], "formation_energy_with_fermi_level_at_valence_band_top_eV": {"+3": 0.7, "+2": 0.63, "+1": 0.8, "0": 2.35, "-1": 4.65}, "formation_energy_with_fermi_level_in_mid_gap_eV": 1.58, "growth_for_these_energies": {"favours_the_defect": "most", "chemical_potentials_from_elements_at_0_K_eV": {"Nb": -0.17, "Cd": -0.18}, "in_equilibrium_with": ["solid Nb₉Te₈ (structure by analogy)", "solid Nb₃Te₄ from the Materials Project"]}, "unpaired_electrons": {"+2": 1, "+1": 2, "0": 3}, "capture_of_a_carrier": {"check_of_the_relaxation_energy": {"method": "r²SCAN+rVV10 in VASP, on its own structures, corrected for each cell's size", "in_the_first_supercell_at_one_k_point_eV": 0.18, "in_128_atoms_with_four_k_points_eV": 0.21}, "charge_before": 2, "captures": "electron", "zero_phonon_line_eV": 1.41, "relaxation_energy_eV": 0.18, "mean_phonon_energy_meV": 16, "huang_rhys_factor": 11.3, "classical_barrier_to_nonradiative_capture_eV": 2.06, "emission_peak_if_radiative_eV": 1.22, "emission_width_at_300_K_eV": 0.23}}, "bader_charges": {"method": "Bader's partition of r²SCAN+rVV10's density in our DFT code, on VASP's structures and spins, in units of e. They are usually much smaller than formal charges.", "by_the_cell's_charge": {"+2": {"guest": 1.35, "atom_that_it_replaces": 0.61, "nearest_neighbours": [{"element": "Te", "count": 4, "mean_charge": -0.65, "in_the_perfect_crystal": -0.61}]}, "+1": {"guest": 1.23, "atom_that_it_replaces": 0.61, "nearest_neighbours": [{"element": "Te", "count": 4, "mean_charge": -0.68, "in_the_perfect_crystal": -0.61}]}, "0": {"guest": 1.05, "atom_that_it_replaces": 0.61, "nearest_neighbours": [{"element": "Te", "count": 4, "mean_charge": -0.7, "in_the_perfect_crystal": -0.61}]}}}, "second_code": {"method": "Our DFT code repeated the stable states in r²SCAN+rVV10 as single points on VASP's structures and spins, with its own PAW files and its own energies of the elements. It then searched each for a lower electronic state, with the spin free and the atoms held. The structures, the band edges, any change in a larger supercell and any hydrogen-like estimate are taken from the first calculation, so those aren't checked.", "levels_above_valence_band": {"(+2/+1)": {"VASP_eV": 0.17, "dft_eV": 0.18, "difference_as_percent_of_the_gap": 0.5}, "(+1/0)": {"VASP_eV": 1.56, "dft_eV": 1.56, "difference_as_percent_of_the_gap": 0.3}}, "formation_energy_from_the_elements_in_mid_gap": {"VASP_eV": 1.59, "dft_eV": 1.59, "difference_as_percent": 0.2}, "search_by_charge": {"+2": "It found no state more than 0.05 eV lower.", "+1": "It found no state more than 0.05 eV lower.", "0": "It found no state more than 0.05 eV lower."}}}, "HSE06": {"method": {"name": "HSE06 supercell at one k-point, with the atoms relaxed from where r²SCAN+rVV10 left them after a search in PBEsol, and corrected for its size, with r²SCAN+rVV10's changes of energy in a larger supercell of 128 atoms at four k-points", "program": "Our DFT code, after the semilocal runs in VASP 6.6.1, with our own scripts for the search, the relaxations and the size correction", "known_error": "As it's run here, against 33 measured levels of 4d and 5d metals on a site (21 in Si or Ge), this method was 0.12 eV off on average, or 10% of the gap (32% at worst), and mostly too high, where guessing mid-gap is 26% off. Any that it didn't find in the gap (6) count as at its edge. That passed our mark. The tests of the method as it's run here weren't blind: the calculation, and our rules for which values count, were refined after results on those cases had been seen, though nothing was fitted to them."}, "values": {"host_band_gap_eV": 1.57, "stable_charges": [2, 1, 0], "transition_levels": [{"charges": "+2/+1", "above_valence_band_eV": 0.05, "below_conduction_band_eV": 1.53}, {"charges": "+1/0", "above_valence_band_eV": 1.51, "below_conduction_band_eV": 0.06}]}}, "DD-RSH-CAM": {"method": {"name": "DD-RSH-CAM supercell at one k-point, with the atoms relaxed from where r²SCAN+rVV10 left them after a search in PBEsol, and corrected for its size, with r²SCAN+rVV10's changes of energy in a larger supercell of 128 atoms at four k-points", "program": "Our DFT code, after the semilocal runs in VASP 6.6.1, with our own scripts for the search, the relaxations and the size correction", "known_error": "As it's run here, against 31 measured levels of 4d and 5d metals on a site (21 in Si or Ge), this method was 0.17 eV off on average, or 13% of the gap (32% at worst), and mostly too high, where guessing mid-gap is 25% off. Any that it didn't find in the gap (6) count as at its edge. That passed our mark. It gave no value for 2 more. The tests of the method as it's run here weren't blind: the calculation, and our rules for which values count, were refined after results on those cases had been seen, though nothing was fitted to them."}, "values": {"host_band_gap_eV": 1.96, "stable_charges": [2, 1, 0], "transition_levels": [{"charges": "+2/+1", "above_valence_band_eV": 0.09, "below_conduction_band_eV": 1.87}, {"charges": "+1/0", "above_valence_band_eV": 1.67, "below_conduction_band_eV": 0.29}]}}}, "formation_energy_from_the_elements_in_mid_gap": {"about": "The guest comes from its element at 0 K, and any atom that it replaces returns to its own, so no compound limits their chemical potentials. The Fermi level is in the middle of HSE06's gap, and each method has its own lowest charge there. The elements have r²SCAN's structures and magnetic orders in each method, but for weak moments and moves worth under 0.05 eV, and any change that r²SCAN found in a larger supercell is added in each. Unless it's noted otherwise, the r²SCAN and rev-vdW-DF2 values are VASP's, shifted by our DFT code's difference from it on single points in r²SCAN. The HSE06 value comes from the same code and supercells as its levels, with no dispersion forces. The rev-vdW-DF2 value comes from single points in VASP on r²SCAN's structures and spins, at each charge within 0.5 eV of the lowest in r²SCAN. HSE06's and rev-vdW-DF2's formation energies haven't been checked against measurements. HSE06's value rests on elemental Nb, and a hybrid is poorly suited to a metal with partly filled d bands.", "r²SCAN+rVV10": {"program": "VASP, shifted towards our DFT code", "charge": 1, "energy_eV": 1.59}, "HSE06": {"program": "our DFT code", "charge": 1, "energy_eV": 1.53, "by_charge_with_fermi_level_at_valence_band_top_eV": {"+2": 0.69, "+1": 0.74, "0": 2.25}}, "rev-vdW-DF2": {"program": "VASP, shifted towards our DFT code", "charge": 1, "energy_eV": 1.95}, "agreement": {"on_the_sign": "they agree", "spread_eV": 0.42, "spread_as_percent_of_the_mean_size": 25}}, "explaining_quantities": {"about": "These are for the first supercell, and the charges that came out stable, except those whose energy is only an estimate. Each functional relaxes from the last one's structure, and stops once it's predicted to gain under 8 meV more (16 in r²SCAN, after its first step), so distances may be a few hundredths of an Å off its own minimum, or still the last one's. One k-point can split bonds that should be equal, by as much as 6% for a soft centre in a narrow gap, and so a splitting of that size doesn't show a real distortion. A guest's move off its site may be false too. Orbitals are Kohn–Sham ones at the supercell's one k-point, which misses the band edges, and count from that functional's own valence-band top with no correction for the cell's charge, so they aren't transition levels. The nearest atoms needn't all be bonded.", "host_band_edges_on_r²SCAN+rVV10's_structure_with_the_mean_potentials_aligned": {"r²SCAN+rVV10": {"valence_band_top_eV": 0.0, "conduction_band_bottom_eV": 1.17}, "HSE06": {"valence_band_top_eV": -0.25, "conduction_band_bottom_eV": 1.32}}, "host_static_permittivity_in_r²SCAN_principal_values": [10.4, 10.4, 10.4], "r²SCAN+rVV10": {"moments_and_shares": "within VASP's atomic spheres", "nearest_atoms_of_the_replaced_atom_Å": {"Te": [2.81, 2.82, 2.83, 2.83]}, "by_charge": {"+2": {"nearest_atoms_Å": {"Te": [2.7, 2.7, 2.72, 2.72]}, "guest_off_its_site_Å": 0.06, "largest_move_of_a_host_atom_Å": 0.16, "the_cell's_moment_μB": 1, "moment_on_the_guest_μB": 0.81, "highest_filled_orbital": {"eV": 0.05, "percent_on_the_guest": 61}, "lowest_empty_orbital": {"eV": 0.43, "percent_on_the_guest": 70}}, "+1": {"nearest_atoms_Å": {"Te": [2.77, 2.77, 2.77, 2.77]}, "guest_off_its_site_Å": 0.07, "largest_move_of_a_host_atom_Å": 0.1, "the_cell's_moment_μB": 2, "moment_on_the_guest_μB": 1.45, "highest_filled_orbital": {"eV": 0.16, "percent_on_the_guest": 65}, "lowest_empty_orbital": {"eV": 1.47, "percent_on_the_guest": 63}}, "0": {"nearest_atoms_Å": {"Te": [2.8, 2.8, 2.8, 2.8]}, "guest_off_its_site_Å": 0.15, "largest_move_of_a_host_atom_Å": 0.12, "the_cell's_moment_μB": 3, "moment_on_the_guest_μB": 1.89, "highest_filled_orbital": {"eV": 1.22, "percent_on_the_guest": 67}, "lowest_empty_orbital": {"eV": 1.95, "percent_on_the_guest": 58}}}}, "HSE06": {"moments_and_shares": "Hirshfeld's and Voronoi's, in our DFT code", "nearest_atoms_of_the_replaced_atom_Å": {"Te": [2.81, 2.82, 2.83, 2.83]}, "by_charge": {"+2": {"nearest_atoms_Å": {"Te": [2.68, 2.69, 2.7, 2.7]}, "guest_off_its_site_Å": 0.06, "largest_move_of_a_host_atom_Å": 0.18, "the_cell's_moment_μB": 1, "moment_on_the_guest_μB": 0.91, "highest_filled_orbital": {"eV": -0.12, "percent_on_the_guest": 34}, "lowest_empty_orbital": {"eV": 0.95, "percent_on_the_guest": 56}}, "+1": {"nearest_atoms_Å": {"Te": [2.74, 2.74, 2.74, 2.75]}, "guest_off_its_site_Å": 0.07, "largest_move_of_a_host_atom_Å": 0.12, "the_cell's_moment_μB": 2, "moment_on_the_guest_μB": 1.68, "highest_filled_orbital": {"eV": 0.0, "percent_on_the_guest": 43}, "lowest_empty_orbital": {"eV": 1.97, "percent_on_the_guest": 47}}, "0": {"nearest_atoms_Å": {"Te": [2.78, 2.79, 2.79, 2.79]}, "guest_off_its_site_Å": 0.15, "largest_move_of_a_host_atom_Å": 0.13, "the_cell's_moment_μB": 3, "moment_on_the_guest_μB": 2.33, "highest_filled_orbital": {"eV": 1.15, "percent_on_the_guest": 54}, "lowest_empty_orbital": {"eV": 2.47, "percent_on_the_guest": 34}}}}, "DD-RSH-CAM": {"moments_and_shares": "Hirshfeld's and Voronoi's, in our DFT code", "nearest_atoms_of_the_replaced_atom_Å": {"Te": [2.81, 2.82, 2.83, 2.83]}, "by_charge": {"+2": {"nearest_atoms_Å": {"Te": [2.68, 2.68, 2.69, 2.69]}, "guest_off_its_site_Å": 0.06, "largest_move_of_a_host_atom_Å": 0.18, "the_cell's_moment_μB": 1, "moment_on_the_guest_μB": 0.94, "highest_filled_orbital": {"eV": -0.2, "percent_on_the_guest": 9}, "lowest_empty_orbital": {"eV": 1.24, "percent_on_the_guest": 56}}, "+1": {"nearest_atoms_Å": {"Te": [2.73, 2.73, 2.74, 2.74]}, "guest_off_its_site_Å": 0.07, "largest_move_of_a_host_atom_Å": 0.13, "the_cell's_moment_μB": 2, "moment_on_the_guest_μB": 1.7, "highest_filled_orbital": {"eV": -0.13, "percent_on_the_guest": 23}, "lowest_empty_orbital": {"eV": 2.33, "percent_on_the_guest": 47}}, "0": {"nearest_atoms_Å": {"Te": [2.79, 2.79, 2.79, 2.79]}, "guest_off_its_site_Å": 0.16, "largest_move_of_a_host_atom_Å": 0.13, "the_cell's_moment_μB": 3, "moment_on_the_guest_μB": 2.37, "highest_filled_orbital": {"eV": 1.08, "percent_on_the_guest": 53}, "lowest_empty_orbital": {"eV": 2.87, "percent_on_the_guest": 30}}}}}, "structure": {"host": {"relaxed_in": "r²SCAN+rVV10", "relaxed_by": "our DFT code", "cell": {"a": 6.517}, "sites": [["Cd", "4a", 0, 0, 0], ["Te", "4c", 0.25, 0.25, 0.25]], "starting_structure": "a measured one from the Crystallography Open Database"}, "defect_in_r²SCAN+rVV10": {"supercell_vectors_Å": [[9.775, 0.0, -9.775], [0.0, 9.775, -9.775], [9.775, 9.775, 0.0]], "the_16_nearest_atoms_from_the_guest_by_charge_Å": {"+2": [["Te", 1.55, 1.6, 1.53], ["Te", -1.55, 1.61, -1.53], ["Te", -1.61, -1.52, 1.57], ["Te", 1.64, -1.51, -1.56], ["Cd", -0.04, -3.23, -3.29], ["Cd", -3.3, -3.24, -0.05], ["Cd", 0.07, -3.23, 3.31], ["Cd", 3.31, -3.24, 0.07], ["Cd", -3.29, 0.02, -3.29], ["Cd", 3.3, 0.02, 3.3], ["Cd", -3.3, 0.14, 3.31], ["Cd", 3.31, 0.14, -3.3], ["Cd", -3.29, 3.36, 0.07], ["Cd", 3.3, 3.36, -0.06], ["Cd", 0.08, 3.39, -3.32], ["Cd", -0.07, 3.39, 3.33]], "+1": [["Te", -1.61, -1.56, 1.62], ["Te", 1.63, -1.55, -1.61], ["Te", 1.58, 1.64, 1.58], ["Te", -1.57, 1.65, -1.57], ["Cd", -3.28, -3.21, -0.02], ["Cd", -0.02, -3.22, -3.28], ["Cd", 3.3, -3.21, 0.04], ["Cd", 0.04, -3.21, 3.3], ["Cd", -3.26, 0.05, -3.27], ["Cd", 3.28, 0.06, 3.28], ["Cd", -3.28, 0.11, 3.29], ["Cd", 3.3, 0.11, -3.27], ["Cd", 0.04, 3.35, -3.26], ["Cd", -3.26, 3.35, 0.04], ["Cd", -0.03, 3.34, 3.27], ["Cd", 3.28, 3.35, -0.03]], "0": [["Te", -1.71, 1.4, -1.71], ["Te", 1.69, 1.45, 1.7], ["Te", 1.52, -1.73, -1.59], ["Te", -1.59, -1.73, 1.53], ["Cd", 3.26, 3.11, 0.0], ["Cd", -0.01, 3.11, 3.26], ["Cd", -3.28, 3.1, -0.04], ["Cd", -0.04, 3.1, -3.28], ["Cd", 3.21, -0.16, -3.25], ["Cd", -3.26, -0.16, 3.22], ["Cd", 3.22, -3.38, -0.02], ["Cd", -0.03, -3.38, 3.23], ["Cd", 3.31, -0.19, 3.32], ["Cd", -3.27, -3.39, -0.02], ["Cd", -0.02, -3.39, -3.28], ["Cd", -3.34, -0.19, -3.34]]}}}, "notes": {"on all the methods": ["Charges from +3 to −3 were calculated, in a supercell of 54 atoms whose images lie 13.8 Å apart. There, at one mean-value k-point, away from Γ, VASP relaxed 47 defect structures with PBEsol, and then, with r²SCAN+rVV10, the best at each charge that the defect held. A relaxation stops, often at its first step in the second functional, once it is predicted to gain under 4 meV more in the first or 8 meV in the second (16 after its first step), and that gain is counted. One that runs out of steps may have up to 50 meV left. The size correction (after Kumagai and Oba) uses a static permittivity of 10.4. Of the structures in PBEsol, 16 began from random distortions, at charges of +3, +2, +1 and 0. Where PBEsol left other forms near the best there, the lowest few were relaxed in r²SCAN+rVV10 too. That stage found no clearly lower state that is counted. Afterwards the best structure was relaxed again in r²SCAN+rVV10 with another net moment: 2 μB at −1 and 4 μB at −1. Such starting structures were picked by the spins that a hybrid or a second code had found in a first pass, by close d orbitals, or by the next charge's new spin. That gave a lower state, in the first supercell by 0.50 eV at −1 (from 0 to 4 μB). With 2 μB at −1 it came to no usable end.", "Only the nearest neighbours are listed, so longer bonds may be left out.", "Every value leaves out spin–orbit coupling, which in r²SCAN+rVV10 narrows the host's gap by 0.26 eV (22%).", "The host was relaxed with its symmetry kept. On a coarser k-mesh that both codes took, VASP's gap with the supercell's PAW files differs from our DFT code's in HSE06 by −0.092 eV (−5.8%), and in DD-RSH-CAM by −0.060 eV (−3.1%). The conduction-band bottom is set by our DFT code's gap, so depths below it from VASP's cells would change by as much against VASP's own.", "DD-RSH-CAM's share of exact exchange comes from the electronic permittivity in r²SCAN, and wasn't made self-consistent. Fitted to the screening in the random-phase approximation on r²SCAN's bands, its inverse range is 1.14 Å⁻¹.", "The search can still miss a lower structure. In 91 settled defects of a random sample, twelve further random starting structures at each charge that they held lowered the least energy at some Fermi level by over 0.1 eV in 11, in r²SCAN's first supercell. The median of those falls was 0.4 eV (17% of the gap), and the largest 1.9 eV. Counting unstable charges too, 27 of 424 states fell by over 0.1 eV. This record's values include no such further random structures.", "To scale any error here, 0.1 eV is 6.3% of this crystal's gap in HSE06. The tests and other runs of ours that the methods' notes cite mostly used earlier builds of the programs."], "on r²SCAN+rVV10": ["Aligned by the mean electrostatic potential, HSE06's valence-band top lies 0.25 eV below r²SCAN+rVV10's, and its conduction-band bottom 0.15 eV above r²SCAN+rVV10's, whose gap is 1.17 eV with the supercell's settings. Unless it is said below, a deep level stays put while those edges move, so its depth changes by that edge's shift.", "With r²SCAN+rVV10, VASP also relaxed the states that are stable or nearly so in a larger supercell, of 128 atoms whose images lie 18.4 Å apart, and corrected them likewise. That changed their energies by 0.00 eV at +3, +0.01 eV at +2, +0.02 eV at +1 and +0.10 eV at 0. In that cell they and the perfect crystal were last relaxed with four k-points in place of one, which by itself changed their energies by up to 0.05 eV. The results include those changes, while the structures and the relaxation that follows a capture are the first cell's. Any other charge takes the change of the nearest one that was repeated. Counting from the valence-band top, the first cell alone gave (+2/+1) at 0.16 eV; (+1/0) at 1.47 eV.", "At a charge of +2, with one unpaired electron and 83% of the atoms' spin on one Nb, it has 4 Te at 2.71 Å, where Cd had 4 Te at 2.82 Å. At a charge of +1, with two unpaired electrons and 87% of the atoms' spin on one Nb, it has 4 Te at 2.77 Å, where Cd had 4 Te at 2.82 Å. At a charge of 0, with three unpaired electrons and 85% of the atoms' spin on one Nb, it has 4 Te at 2.80 Å, where Cd had 4 Te at 2.82 Å.", "At a charge of +2 the defect can capture an electron from the conduction-band bottom, which frees 1.41 eV. The atoms then move, by 2.6 amu^½ Å in mass-weighted distance, and give 0.18 eV to phonons, so the emission peaks at 1.22 eV. Of that relaxation, 0.04 eV is the correction for the cell's size, mostly for the ions' polarisation beyond it. The motion and its forces are only those within the cell. By the forces that set off that motion, the phonons' mean energy is 16 meV, and so the Huang–Rhys factor is 11. That makes the band 0.13 eV wide at half its height in the cold, and 0.23 eV at 300 K. The two states' parabolas cross 2.1 eV up, which is the classical barrier to capture without light. Any error in HSE06's gap passes into these energies. Stiff modes rule the phonons' mean energy, so the Huang–Rhys factor is a lower bound. This isn't the light of a transition within Nb's own d or f shells, which wasn't calculated. In our tests of an earlier version of this method in GaN, emission peaks were 0.15 to 0.9 eV too low, or 4 to 26% of its gap.", "Where Nb has a partly filled d or f shell, its levels are less sure, since r²SCAN misplaces such a shell. At a charge of −1 a state with two unpaired electrons lay lowest in PBEsol, but had some of its charge in a band. So the one that was kept, with four unpaired electrons, may be an excited state, and that charge more stable than it seems. That near the valence-band top, and at so high a charge, (+2/+1) may not lie in the gap at all, given the error of the correction for the cell's size.", "With the Fermi level at the valence-band top, the formation energy is 10.80 eV at a charge of −3. By these runs that charge is never stable, and in a larger cell the defect may not keep it.", "At a charge of +3, where it isn't stable, the last carriers may be the band's own, which only so small a cell holds near the defect. The level (+2/+1) lies inside r²SCAN's own valence band, and would leave the gap if it moved with that edge to HSE06's.", "The chemical potentials rest on energies at 0 K in r²SCAN+rVV10, by our DFT code, of the elements, the host and any competing phases, each relaxed within its symmetry and searched for lower magnetic states in small cells. Those phases were picked from lists of known and predicted crystals by earlier calculations and learned potentials' estimates, so one may have been missed. Unmeasured cells that seem to be only the host with a little of the guest weren't counted.", "The potentials depend on a compound of which our lists have no measured structure. If it isn't really so stable, the defect would usually cost less."], "on HSE06": ["Our DFT code then relaxed the perfect cell and eight of the defect's structures in HSE06, on the same lattice but without dispersion forces. The perfect cell's atoms hardly moved. The valence-band top is the perfect cell's highest level, moved by HSE06's step from its k-point to the true top, and the gap of 1.6 eV is HSE06's by our DFT code.", "At each structure's end our DFT code searched for a lower electronic state, with the net spin free. The atoms were held in that search, so it can miss a state that is lower only once they have moved. At a charge of −3 it found a state 0.06 eV lower, with a net moment of 4.0 μB, which isn't counted, since a carrier is in a band or a wide orbital there, which gains too much by exchange with itself in so small a cell.", "With r²SCAN+rVV10, VASP also relaxed the states that are stable or nearly so in a larger supercell, of 128 atoms whose images lie 18.4 Å apart, and corrected them likewise. That changed their energies by 0.00 eV at +3, +0.01 eV at +2, +0.02 eV at +1 and +0.10 eV at 0. In that cell they and the perfect crystal were last relaxed with four k-points in place of one, which by itself changed their energies by up to 0.05 eV. HSE06 wasn't run in that cell, and its energies at those charges are given the same changes. Any other charge takes the change of the nearest one that was repeated.", "As the Fermi level rises through the gap, the defect's charge goes from +2 to +1, then 0. (+2/+1) lies 0.05 eV above the valence-band top and 1.53 eV below the conduction-band bottom. (+1/0) lies 1.51 eV above the valence-band top and 0.06 eV below the conduction-band bottom. No negative state was found to be stable in the gap.", "Counting from the valence-band top, the study from r²SCAN+rVV10's energies, in the same gap, has (+2/+1) at 0.17 eV; (+1/0) at 1.56 eV.", "At a charge of +2, with one unpaired electron and 87% of the atoms' spin on one Nb, it has 4 Te at 2.69 Å, where Cd had 4 Te at 2.82 Å. At a charge of +1, with two unpaired electrons and 84% of the atoms' spin on one Nb, it has 4 Te at 2.74 Å, where Cd had 4 Te at 2.82 Å. At a charge of 0, with three unpaired electrons and 78% of the atoms' spin on one Nb, it has 4 Te at 2.79 Å, where Cd had 4 Te at 2.82 Å.", "The defect's own relaxation in HSE06 gained 0.01 eV at +3, 0.01 eV at +2, 0.00 eV at +1, 0.00 eV at 0, 0.01 eV at −1 and 0.01 eV at −3.", "Where Nb has a partly filled d or f shell, its levels are less sure, since its starting structures and spins come from semilocal functionals, and a hybrid too can misplace such a shell. That near the valence-band top, and at so high a charge, (+2/+1) may not lie in the gap at all, given the error of the correction for the cell's size."], "on DD-RSH-CAM": ["Our DFT code then relaxed the perfect cell and eight of the defect's structures in DD-RSH-CAM, on the same lattice but without dispersion forces. The perfect cell's atoms hardly moved. The valence-band top is the perfect cell's highest level, moved by DD-RSH-CAM's step from its k-point to the true top, and the gap of 2.0 eV is DD-RSH-CAM's by our DFT code. DD-RSH-CAM's share of exact exchange falls from 100% at short range to 13% at long range, which is the inverse of the crystal's electronic permittivity, and is half way between at 0.4 Å.", "At each structure's end our DFT code searched for a lower electronic state, with the net spin free. The atoms were held in that search, so it can miss a state that is lower only once they have moved. At a charge of −3 it found a state 0.17 eV lower, with a net moment of 4.0 μB, which isn't counted, since a carrier is in a band or a wide orbital there, which gains too much by exchange with itself in so small a cell.", "With r²SCAN+rVV10, VASP also relaxed the states that are stable or nearly so in a larger supercell, of 128 atoms whose images lie 18.4 Å apart, and corrected them likewise. That changed their energies by 0.00 eV at +3, +0.01 eV at +2, +0.02 eV at +1 and +0.10 eV at 0. In that cell they and the perfect crystal were last relaxed with four k-points in place of one, which by itself changed their energies by up to 0.05 eV. DD-RSH-CAM wasn't run in that cell, and its energies at those charges are given the same changes. Any other charge takes the change of the nearest one that was repeated.", "No negative state was found to be stable in the gap.", "Counting from the valence-band top, the study from r²SCAN+rVV10's energies, in HSE06's gap of 1.6 eV, has (+2/+1) at 0.17 eV; (+1/0) at 1.56 eV. That puts (+2/+1) 1.41 eV and (+1/0) 0.02 eV below HSE06's conduction-band bottom.", "At a charge of +2, with one unpaired electron and 90% of the atoms' spin on one Nb, it has 4 Te at 2.69 Å, where Cd had 4 Te at 2.82 Å. At a charge of +1, with two unpaired electrons and 85% of the atoms' spin on one Nb, it has 4 Te at 2.74 Å, where Cd had 4 Te at 2.82 Å. At a charge of 0, with three unpaired electrons and 79% of the atoms' spin on one Nb, it has 4 Te at 2.79 Å, where Cd had 4 Te at 2.82 Å.", "The defect's own relaxation in DD-RSH-CAM gained 0.02 eV at +3, 0.02 eV at +2, 0.01 eV at +1, 0.01 eV at 0, 0.01 eV at −1 and 0.01 eV at −3.", "Of that relaxation, 0.07 eV is the correction for the cell's size, mostly for the ions' polarisation beyond it. The motion and its forces are only those within the cell. By the forces that set off that motion, the phonons' mean energy is 14 meV, and so the Huang–Rhys factor is 20. That makes the band 0.15 eV wide at half its height in the cold, and 0.29 eV at 300 K. The two states' parabolas cross 1.7 eV up, which is the classical barrier to capture without light. Any error in DD-RSH-CAM's gap passes into these energies. Stiff modes rule the phonons' mean energy, so the Huang–Rhys factor is a lower bound. This isn't the light of a transition within Nb's own d or f shells, which wasn't calculated. This hybrid's light, as it's calculated here, wasn't checked against measurement.", "Where Nb has a partly filled d or f shell, its levels are less sure, since its starting structures and spins come from semilocal functionals, and a hybrid too can misplace such a shell. That near the valence-band top, and at so high a charge, (+2/+1) may not lie in the gap at all, given the error of the correction for the cell's size."]}, "run_times": ["HSE06 single point, with a search for lower states, in our DFT code (54 atoms): 442 s on 8 vCPUs (AMD EPYC).", "HSE06 relaxation, with a search for lower states, in our DFT code, 9 runs (54 atoms): 151 to 5,423 s each on 8 vCPUs (AMD EPYC, Intel Xeon).", "HSE06 band edges of the host in our DFT code (2 atoms): 4 s on 16 vCPUs (AMD EPYC).", "DD-RSH-CAM single point, with a search for lower states, in our DFT code, 2 runs (54 atoms): 452 to 529 s each on 8 vCPUs (AMD EPYC).", "DD-RSH-CAM relaxation, with a search for lower states, in our DFT code, 10 runs (54 atoms): 184 to 9,415 s each on 8 vCPUs (AMD EPYC, Intel Xeon).", "DD-RSH-CAM band edges of the host in our DFT code (2 atoms): 7 s on 16 vCPUs (AMD EPYC).", "HSE06 single point of a reference in our DFT code, 2 runs (1 to 2 atoms): 17 to 20 s each on 8 vCPUs (AMD EPYC).", "r²SCAN+rVV10 single point, with a search for lower states, in our DFT code, 4 runs (54 atoms): 55 to 350 s each on 8 vCPUs (AMD EPYC, Intel Xeon).", "r²SCAN+rVV10 single point of a reference in our DFT code, 2 runs (1 to 2 atoms): 4 s each on 8 vCPUs (AMD EPYC)."]}